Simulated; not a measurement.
{"formula": "Cs2CeCo2O6", "space_group": "R-3m", "property": "effective masses", "method": {"name": "r²SCAN+U without spin–orbit coupling or phonons, as the bare bands' conductivity masses, averaged over each edge's carriers at 300 K", "program": "The DFT code and BoltzTraP2 26.3.1"}, "notes": ["A carrier's mass is the harmonic mean over directions.", "The distance to the next band is the least at one k-point, among the states within 0.1 eV of the edge.", "The masses are averaged over magnetic domains.", "The moments are held in their order, which a real crystal may have lost at 300 K. Another order, even of nearly the same energy, can halve or double a heavy mass.", "Values are capped at 50 mₑ. A heavier mass is only rough, and the interpolation's noise can make it far too light.", "These masses can depend strongly on the U, and with the same U two codes differed by a quarter in one of our tests. Real carriers in such a crystal may hop as small polarons, which are left out.", "The remaining notes are on the crystal's structure and ground state.", "In our tests on oxides, the gap in r²SCAN with a U missed measured ones by 0.5 eV on average, and was about as often too wide as too narrow.", "r²SCAN+U can choose the wrong magnetic order, or give one to a crystal that really has none."], "caution": "Some of these results are doubtful; see the notes after them.", "values": {"electron_mass_mₑ": 25, "electron_masses_by_direction_mₑ": {"in the ab plane": 17, "along c": "over 50"}, "electron_density_of_states_mass_mₑ": 22, "effective_density_of_conduction_states_at_300_K_per_cm3": 2.7e+21, "distance_to_the_next_conduction_band_of_its_spin_eV": 0.0, "hole_mass_mₑ": 11, "hole_masses_by_direction_mₑ": {"in the ab plane": 7.3, "along c": "over 50"}, "hole_density_of_states_mass_mₑ": 15, "effective_density_of_valence_states_at_300_K_per_cm3": 1.4e+21, "distance_to_the_next_valence_band_of_its_spin_eV": 0.02}, "structure": {"cell": {"a": 6.178, "c": 19.101}, "sites": [["Cs", "6c", 0, 0, 0.2118], ["Ce", "3a", 0, 0, 0], ["Co", "6c", 0, 0, 0.4049], ["O", "18h", 0.1649, 0.8351, 0.5956]], "relaxed_in": "r²SCAN+U (U = 1 eV on Ce and 2.3 eV on Co)", "starting_structure": "a calculated one from the Alexandria database"}, "ground_state": {"method": "r²SCAN+U", "program": "dft", "energy_above_hull_meV_per_atom": 94, "magnetic_order": "antiferromagnetic"}, "notes_on_the_results": {"notes": ["Electrons: 16.8 mₑ in the ab plane and 800 along c, with a harmonic mean of 25.0. Their density-of-states mass, with all bands and valleys, is 22.5 mₑ. At the edge's own wavevector, the next band of its spin lies 0.05 eV higher. Among the states within 0.1 eV of the edge, that vertical distance falls to zero.", "Holes: 7.34 mₑ in the ab plane and 360 along c, with a harmonic mean of 10.9. Their density-of-states mass, with all bands and valleys, is 14.6 mₑ. At the edge's own wavevector, the next band of its spin lies 0.22 eV lower. Among the states within 0.1 eV of the edge, that vertical distance falls to about 0.02 eV.", "The conduction band may be cerium's 4f, which r²SCAN misplaces.", "The magnetic cell is twice as large as the crystal's primitive cell. That folds the bands, so the next band can be the same one, brought from another wavevector.", "A check of the slopes at some points suggests that the interpolation makes the electrons about 12% too heavy."], "on_the_method": {"known_error": "We have no test on magnets or on bands as narrow as its electrons' and holes', whose masses depend strongly on the functional and the U, and whose real carriers often hop as small polarons."}}, "run_times": {"this_property": ["r²SCAN+U single point with band energies, 6 runs (22 atoms, 100 k-points, spin-polarised): from 28 s (bands at 1 k-point) to 3.3 min (bands at 320 k-points) on 16 vCPUs, summing to 11 min.", "BoltzTraP2, band interpolation and Boltzmann transport (22 atoms, 38 bands, 328 irreducible k-points): 17 s on 4 vCPUs (Intel Xeon).", "Together these used 3.1 vCPU-hours."]}}